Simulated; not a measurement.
{"formula": "Y6Pt2Se3S", "space_group": "C2/m", "property": "relaxed structure and formation energy", "method": {"name": "r²SCAN", "program": "dft", "known_error": "On compounds other than oxides and halides in our tests, it missed measured formation enthalpies by 0.06 eV per atom and volumes by 1.6% on average. Its competing phases and elements may have used any of our builds. Put on one zero, their energies agreed within 0.13 meV per atom in nine of ten, but about one magnetic run in fifty ended in another state."}, "notes": ["A learned potential took the relaxation's first steps, and DFT finished it. No distortion of lower symmetry was looked for, except any that an order of spins or orbitals brings, so the crystal may be unstable against one.", "The values with spin–orbit coupling rest on a further run, with no atom moved. All the others leave it out.", "The hull is built from a list of measured and predicted phases of these elements, in the same method. Most of those were relaxed by a learned potential and then loosely by DFT, which in a few left the potential's cell as it was.", "In our tests the cohesive energies of 22 transition metals missed by 0.4 eV per atom on average, and a compound carries its elements' errors in proportion.", "The states at the Fermi level are averaged over about 0.1 eV.", "A label such as Y1 counts that element's sites, in the structure's order.", "The formation energy is relative to hcp Y (ferromagnetic in r²SCAN, unlike the real metal; the moments lower that metal by about 40 meV per Y atom), fcc Pt, trigonal Se and orthorhombic S₈.", "Our list of phases has no other structure of this formula, so none was compared."], "values": {"formation_energy_eV_per_atom": -1.836, "energy_above_hull_meV_per_atom": 28, "cohesive_energy_eV_per_atom": 5.72, "band_gap_eV": 0.0, "states_at_fermi_level_per_eV_per_atom": 0.5, "unenhanced_sommerfeld_coefficient_mJ_per_K2_per_mol_of_atoms": 1.18, "density_g_per_cm3": 6.82, "volume_Å3_per_atom": 24.19, "magnetic_order": "none", "formation_energy_with_spin_orbit_eV_per_atom": -1.836, "band_gap_with_spin_orbit_eV": 0.0, "states_at_fermi_level_with_spin_orbit_per_eV_per_atom": 0.43, "dimensions_of_bonding": 3, "is_polar": false, "nearest_neighbours_Å": {"Y–Pt": 2.79, "Y–S": 2.86, "Y–Se": 2.92}, "neighbours": {"Y1": "2 Pt at 2.81 Å, 1 S at 2.86 Å and 3 Se (1 at 2.92 and 2 at 2.95 Å)", "Y2": "2 Pt at 2.79 and 2.80 Å, 1 S at 2.86 Å and 3 Se (1 at 2.97 and 2 at 2.99 Å)", "Pt": "6 Y (2 at 2.79, 2 at 2.80 and 2 at 2.81 Å) [octahedron]", "Se1": "6 Y (2 at 2.92 and 4 at 2.99 Å) [SeY₆ octahedron, angles 84 to 96°]", "Se2": "6 Y (2 at 2.95, 2 at 2.97 and 2 at 2.99 Å) [SeY₆ octahedron, angles 84 to 97°]", "S": "6 Y at 2.86 Å [SY₆ octahedron]"}, "shortest_distances_of_other_pairs_Å": {"Y–Y": 3.89}, "lowest_mixture_of_other_formulas": [{"formula": "Y6PtSe5", "space_group": "C2/m", "share_of_atoms": 0.6, "formation_energy_eV_per_atom": -1.953, "structure_is_from": "Alexandria"}, {"formula": "YPt", "space_group": "Pnma", "share_of_atoms": 0.233, "formation_energy_eV_per_atom": -1.351, "structure_is_from": "the Materials Project"}, {"formula": "YS", "space_group": "Fm-3m", "share_of_atoms": 0.167, "formation_energy_eV_per_atom": -2.264, "structure_is_from": "the Materials Project"}], "energy_above_that_mixture_meV_per_atom": 28}, "structure": {"cell": {"a": 6.96, "b": 12.079, "c": 7.281, "beta": 108.48}, "sites": [["Y", "4i", 0.2375, 0, 0.2329], ["Y", "8j", 0.2473, 0.3301, 0.231], ["Pt", "4g", 0, 0.1672, 0], ["Se", "2c", 0, 0, 0.5], ["Se", "4h", 0, 0.3374, 0.5], ["S", "2b", 0, 0.5, 0]], "relaxed_in": "r²SCAN", "before_relaxation": {"source": "a calculated one from the Alexandria database", "space_group": "C2/m", "cell": {"a": 6.979, "b": 12.121, "c": 7.295, "beta": 108.49}, "sites": [["Y", "4i", 0.2411, 0, 0.2356], ["Y", "8j", 0.247, 0.3313, 0.2325], ["Pt", "4g", 0, 0.1669, 0], ["Se", "2c", 0, 0, 0.5], ["Se", "4h", 0, 0.3368, 0.5], ["S", "2b", 0, 0.5, 0]]}}, "notes_on_the_results": {"notes": ["Through its 3 Se and 1 S, each Y shares edges with 5 Y, and corners with 10 Y (Y–Se/S–Y 84 to 180°). That count leaves out Pt.", "No lower state came from starting with parallel or opposed spins."]}, "run_times": {"relaxation_and_ground_state": ["The learned potential PET-MAD, first guess at the structure, which DFT may not use (12 atoms): 14 s on 4 vCPUs (AMD EPYC).", "r²SCAN single point, 3 runs (12 atoms): from 15 s (120 k-points, light settings) to 27 s (36 k-points, spin-polarised) on 4 vCPUs (AMD EPYC), summing to 63 s.", "r²SCAN single point, 9 runs: from 11 s (12 atoms, 5×5×5 k-mesh, spin-polarised, light settings) to 27 s (24 atoms, 60 k-points, spin-polarised, light settings) on 16 vCPUs (AMD EPYC), summing to 2.5 min.", "r²SCAN relaxation (12 atoms, 135 k-points, 5 steps): 16 s on 16 vCPUs (AMD EPYC).", "r²SCAN single point with band energies (12 atoms, 180 k-points, bands at 227 k-points): 17 s on 16 vCPUs (AMD EPYC).", "r²SCAN single point with density of states (12 atoms, 80 k-points, 640-point k-mesh for the density of states): 14 s on 16 vCPUs (AMD EPYC).", "r²SCAN+SOC single point with density of states (12 atoms, 80 k-points, 640-point k-mesh for the density of states): 50 s on 16 vCPUs (AMD EPYC).", "Together these used 70 vCPU-minutes."]}}